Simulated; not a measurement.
{"formula": "Au(SeO3)Cl", "space_group": "P-1", "property": "point defect", "of": {"defect": "C on O's site", "site": ["O", "2i", 0.0864, 0.0043, 0.6831]}, "method": {"name": "HSE06 supercell at one k-point, with the atoms held where r²SCAN+rVV10 left them after a search in PBEsol, and corrected for its size", "program": "VASP 6.6.1, with our DFT code for the band gap and the permittivities, and pydefect 0.10.1 for the correction"}, "notes": ["VASP then ran HSE06 on three of the defect's structures and on the perfect cell, with the atoms held. Those are the states that were stable in r²SCAN or might become so, and the hybrid hasn't tested any other charge. The valence-band top is the perfect cell's highest level, moved by r²SCAN's step from its k-point to the true top, and the gap of 2.8 eV is HSE06's by our DFT code. These values leave out spin–orbit coupling, which hardly changes the ground state's gap.", "Only the nearest neighbours are listed, so longer bonds may be left out.", "The remaining notes are on the crystal's structure and ground state.", "In our tests on compounds of Rh, Ir, Pd, Pt or Au with oxygen or a halogen, the gap in r²SCAN+rVV10 was typically 30 to 50% narrower than HSE06's, which may itself be too wide."], "caution": "Some of these results are doubtful; see the notes after them.", "structure": {"cell": {"a": 4.171, "b": 9.725, "c": 10.543, "alpha": 80.25, "beta": 87.65, "gamma": 86.92}, "sites": [["Au", "1a", 0, 0, 0], ["Au", "1b", 0, 0, 0.5], ["Au", "2i", 0.003, 0.5801, 0.1864], ["Se", "2i", 0.2212, 0.7134, 0.8982], ["Se", "2i", 0.3072, 0.1337, 0.7263], ["Cl", "2i", 0.2719, 0.1992, 0.432], ["Cl", "2i", 0.357, 0.497, 0.654], ["O", "2i", 0.0288, 0.7628, 0.2457], ["O", "2i", 0.0864, 0.0043, 0.6831], ["O", "2i", 0.0695, 0.3982, 0.1261], ["O", "2i", 0.0886, 0.1706, 0.0699], ["O", "2i", 0.3447, 0.6468, 0.0502], ["O", "2i", 0.3766, 0.0459, 0.8788]], "relaxed_in": "r²SCAN+rVV10", "starting_structure": "a measured one from the Crystallography Open Database"}, "values": {"host_band_gap_eV": 2.75, "stable_charges": null, "transition_levels": [{"charges": "+2/0", "above_valence_band_eV": null, "below_conduction_band_eV": null}]}, "ground_state": {"method": "r²SCAN+rVV10", "program": "our DFT code", "energy_above_hull_meV_per_atom": 0, "magnetic_order": "none"}, "notes_on_the_results": {"notes": ["Charges from +2 to −2 were calculated, in a supercell of 72 atoms whose images lie 10.8 Å apart. There, at one mean-value k-point, away from Γ, VASP relaxed 19 defect structures with PBEsol, and then, with r²SCAN+rVV10, the best at each charge that the defect held. A relaxation stops, often at its first step in the second functional, once it is predicted to gain under 4 meV more in the first or 8 meV in the second, and that gain is counted. One that runs out of steps may have up to 50 meV left. The size correction (after Kumagai and Oba) uses a static permittivity of 4.0 to 8.3 by axis. Of three sites it is on the one that is lowest at a charge of −2, by 0.37 and 0.62 eV in PBEsol. Its other charges were started only there, and on another site its levels may differ. Of the six sites that O has, only three were calculated.", "The study in r²SCAN has these doubts. At a charge of 0 the search missed a lower structure, that of the next charge, so its energy and levels aren't settled. That charge may be the lowest in mid-gap, so the energy there isn't settled. The hybrid ran only on its structures, so a level beside a charge of 0 isn't settled here either.", "As the Fermi level rises through the gap, the defect's charge seems to go from +2 to 0. (+2/0) isn't settled, and came out 0.77 eV above the valence-band top and 1.99 eV below the conduction-band bottom. It takes more than one electron at once (negative U), and there the charge +1 lies 0.18 eV higher. No negative state was found to be stable in the gap.", "Counting from the valence-band top, the study from r²SCAN+rVV10's energies, in the same gap, has (+2/+1) at 0.62 eV; (+1/0) at 0.92 eV. Not all of that study's levels are settled.", "At a charge of 0, it has 1 O at 1.20 Å and 1 Au at 1.99 Å, where O had 1 Se at 1.73 Å and 1 Au at 1.99 Å (of which 1 Se is now 2.03 Å away), and lies 1.4 Å off the site, and one O atom has moved 1.2 Å off its site. At a charge of +2, it has 1 O at 1.23 Å and 1 Au at 1.97 Å, where O had 1 Se at 1.73 Å and 1 Au at 1.99 Å (of which 1 Se is now 2.07 Å away), and one O atom has moved 1.5 Å towards the defect's site.", "At a charge of +1, HSE06 leaves a force of 2.0 eV/Å, net of any in the perfect cell, on an atom of a localised state that misses being stable by 0.18 eV, so that state might gain up to some tenths of an eV by relaxing.", "HSE06 often makes so wide a gap too narrow, by a few tenths of an eV or, in the widest, by over 2 eV, so levels may lie further from one edge or both than is given, and one just inside the true gap may be missed."], "on_the_method": {"known_error": "Only two deep acceptors' levels were checked, which were 0.06 and 0.13 eV deeper than measured."}}, "run_times": {"this_property": ["Our DFT code, r²SCAN single point (24 atoms, 24 k-points): 25 s on 4 vCPUs (AMD EPYC).", "Our DFT code, r²SCAN single point (24 atoms, 96 k-points): 20 s on 16 vCPUs (AMD EPYC).", "Our DFT code, r²SCAN single point with band energies, 3 runs (24 atoms, 24 k-points): from 13 s (bands at 30 k-points) to 21 s (bands at 109 k-points) on 16 vCPUs (AMD EPYC), summing to 54 s.", "Our DFT code, HSE06 single point with band energies (24 atoms, 24 k-points, bands at 1 k-point): 4.6 min on 16 vCPUs (Intel Xeon).", "Our DFT code, r²SCAN single point with band energies (24 atoms, 56 k-points, bands at 4 k-points): 14 s on 16 vCPUs (Intel Xeon).", "Our DFT code, r²SCAN DFPT Γ-point phonons, permittivity and Born charges with their ground state (24 atoms, 40 k-points, further k-points of its own for the field's response): 4.0 min on 16 vCPUs (Intel Xeon).", "pydefect, finite-size charge corrections, 22 runs: 2 to 3 s each on 4 vCPUs, summing to 51 s.", "Its runs, timed or not, include those on the perfect crystal, and the semilocal search for the defect's structures."]}}